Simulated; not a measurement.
{"formula": "U2O2Cl4F", "space_group": "Cmmm", "property": "Bader charges", "method": {"name": "r²SCAN+U (U = 1 eV on uranium), with Bader's analysis of the density", "program": "our DFT code", "known_error": "In our tests on over 100 crystals, our DFT code's and VASP's mean charges of an element differed by 0.01 e in the median, and by about 0.3 e at most, in perchlorates, where our DFT code's match a calculation with all the electrons."}, "notes": ["A Bader charge is not an oxidation state: in a salt it's usually smaller, and in an alloy it also counts how the atoms share the space.", "Our own script averages the atoms' charges, and gives any maximum of the density on a bond between two like atoms of a non-metal or metalloid to those atoms.", "The values leave out spin–orbit coupling.", "The remaining notes are on the crystal's structure and ground state.", "The ground state's moments on uranium are the spins alone, without the orbital moments that spin–orbit coupling brings. The real moments on uranium, and their order, may be quite different, or they may vanish.", "In our tests on UO₂, CeO₂ and CeF₃, the gap in r²SCAN+U was about 1 to 3 eV too narrow (against the measured gaps in Chen and Kaltsoyannis, J. Phys. Chem. C 126, 11426, 2022; Lukens et al., Chemical Science, 2023; and Itoh et al., Journal of Luminescence, 2009).", "r²SCAN+U can choose the wrong magnetic order, or give one to a crystal that really has none."], "caution": "The crystal's structure or ground state is in some doubt; see the notes after the results.", "values": {"mean_charges_e": {"U": 2.73, "O": -1.11, "Cl": -0.62, "F": -0.75}, "mean_basin_volumes_Å3": {"U": 17.0, "O": 17.3, "Cl": 30.2, "F": 15.8}}, "structure": {"cell": {"a": 8.4, "b": 12.581, "c": 4.12}, "sites": [["U", "4i", 0, 0.184, 0], ["O", "4j", 0, 0.1826, 0.5], ["Cl", "8p", 0.1871, 0.3691, 0], ["F", "2a", 0, 0, 0]], "relaxed_in": "r²SCAN+U (U = 1 eV on uranium)", "starting_structure": "a calculated one, made by putting other elements into a structure from the Materials Project or the Crystallography Open Database and relaxing it with the learned potential PET-OMat"}, "ground_state": {"method": "r²SCAN+U", "program": "our DFT code", "energy_above_hull_meV_per_atom": 35, "magnetic_order": "antiferromagnetic"}, "notes_on_the_results": {"notes": ["The basins leave out 6% of the cell, where the density is under 0.001 electrons per bohr³.", "The remaining notes are on the crystal's structure and ground state.", "An order of the f orbitals shifts atoms by up to 0.04 Å, which is averaged out in the structure that is given."]}, "run_times": {"this_property": ["Our DFT code, r²SCAN+U single point with Bader charges (18 atoms, 216 k-points, spin-polarised): 2.2 min on 16 vCPUs (Intel Xeon)."]}}